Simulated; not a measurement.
{"material": "amorphous Al₈₉Y₁₁ oxide", "family": "amorphous high-κ oxides", "design": {"base": "Al", "second": "Y", "second_percent": 11, "third": null, "third_percent": 0, "fourth": null, "fourth_percent": 0, "nitrogen": 0}, "nominal_atomic_percent": {"Al": 35.6, "O": 60.0, "Y": 4.4}, "method": "The learned potential PET-MAD-S 1.6 cooled 6 melts of about 100 atoms (starting temperature 2900 to 3700 K) at 64 to 82 K/ps, with its pressure corrected to DFT's, to 45% of their starting temperature, and then to 300 K in a few ps. r²SCAN+rVV10 then relaxed each glass's atoms and volume at 0 K. Springs kept the hot anions from pairing. So fast a quench leaves more disorder than a real glass has, and the composition may really crystallise or unmix. VASP then calculated the cells in r²SCAN+rVV10 at one k-point, without spin. A cell counts as relaxed if no force is over 0.15 eV/Å. A learned potential proposes how the ions follow a strain or a field, and directions in which it slides are pinned. That can leave one cell's modulus a fifth too high. The moduli are Voigt's averages, an upper bound. Neighbours are counted within 1.32 times the cation's usual distance to its three nearest anions, and their means are over the cations. The mean bond length averages each kind of bond's median. The formation energy is from the elements' crystals and molecules, whose runs had their own cutoff and k-meshes, with no correction. The electrons' responses are plain r²SCAN's. The spectrum is of independent electrons on a finer mesh, with the empty bands raised by HSE06's shift. Tauc's line is fitted where α is 30,000 to 200,000 per cm, and no gap is given where it ends well below the cells' lowest transitions. The index is at 633 nm, from ε∞ in a finite field, with that spectrum's dispersion.", "check_against_measurements": {"summary": "Against measurements on dense films and bulk glasses of oxides and oxynitrides, this method's mean error, and its root-mean-square error in a change, were: density 1% low and 5% (45 cases); Young's modulus 18% low and 21% (29 cases); index 1% high and 3% (34 cases); dielectric constant κ 3% low and 37% (76 cases); Tauc gap 13% low and 23% (31 cases, and 1 with no value). Over amorphous materials of all sorts, they were 1% high and 2% for 50 bond lengths, and 1% high and 13% for 53 coordination numbers. No formation energy or thermal conductivity was compared.", "properties": {"density": {"bar": "met", "least_change_taken_as_resolved": "12%"}, "Young's modulus": {"bar": "missed, with an error in a change of 21% (23% among films), against a bar of 11% and 64% for predicting no change", "least_change_taken_as_resolved": "26%"}, "refractive index": {"bar": "missed, with an error in a change of 4.1% among films, against a bar of 3.5% and 19% for predicting no change", "least_change_taken_as_resolved": "7%"}, "dielectric constant κ": {"bar": "missed, with an error in a change of 37% (45% among films), against a bar of 15% and 90% for predicting no change", "least_change_taken_as_resolved": "57%"}, "Tauc gap": {"bar": "missed, with an error in a change of 23%, against a bar of 9% and 39% for predicting no change", "least_change_taken_as_resolved": "26%"}, "mean bond length": {"bar": "missed, with an error in a change of 2.7% among films, against a bar of 2% and 22% for predicting no change", "least_change_taken_as_resolved": "4%"}, "mean coordination number": {"bar": "missed, with an error in a change of 13% (15% among films), against a bar of 10% and 69% for predicting no change", "least_change_taken_as_resolved": "17%"}}}, "density_g_per_cm3": {"mean": 3.402, "standard_error": 0.039, "cells": 6}, "youngs_modulus_gpa": {"mean": 141.097, "standard_error": 6.91, "cells": 6}, "refractive_index": {"mean": 1.7, "standard_error": 0.005, "cells": 4}, "static_dielectric_constant": {"mean": 9.318, "standard_error": 0.367, "cells": 4}, "tauc_gap_ev": {"mean": 5.782, "standard_error": 0.063, "cells": 4}, "mean_coordination": {"mean": 4.767, "standard_error": 0.061, "cells": 6}, "mean_bond_length_angstrom": {"mean": 1.881, "standard_error": 0.004, "cells": 6}, "formation_energy_ev_per_atom": {"mean": -3.294, "standard_error": 0.005, "cells": 6}, "reuss_lower_bound_on_youngs_modulus_gpa": 123.86, "neighbours": {"Al": {"O": {"number": 4.533, "median_distance_angstrom": 1.803}}, "O": {"Al": {"number": 2.694, "median_distance_angstrom": 1.803}, "Y": {"number": 0.483, "median_distance_angstrom": 2.319}}, "Y": {"O": {"number": 6.692, "median_distance_angstrom": 2.319}}}, "spectrum": {"note": "Near and below the gap it includes the defect states that so fast a quench leaves.", "photon_energy_ev": [4.8, 5.3, 5.8, 6.3, 6.8, 7.3, 7.8, 8.3, 8.8], "epsilon_2": [0.0, 0.001, 0.041, 0.113, 0.262, 0.501, 0.852, 1.251, 1.617]}, "notes_on_the_results": {"remarks": ["HSE06's highest filled and lowest empty levels at Γ, which may be a defect's, lie 5.55, 5.02, 5.61, 5.45 eV apart in the cells. It puts the six levels on each side of the gap 1.18 eV further apart, on average, than r²SCAN does.", "Tauc's line is fitted to the cells' mean r²SCAN spectrum of independent electrons, raised by that much, where α is 30,000 to 200,000 cm⁻¹. α first reaches 10,000 cm⁻¹ at 6.05 eV and 100,000 cm⁻¹ at 7.40 eV.", "The cells' own indices are 1.694, 1.691, 1.713, 1.701, and those cells' mean density is 3.352 g/cm³."]}, "run_times": ["melt and quench on the learned potential PET-MAD-S 1.6 (with VASP's single points, to correct its pressure), 6 runs (100 atoms): 3,550 to 8,076 s each on 4 vCPUs (AMD EPYC, Intel Xeon).", "r²SCAN+rVV10 relaxation in VASP, 6 runs (100 atoms): 233 to 425 s each on 16 vCPUs (AMD EPYC, Intel Xeon).", "r²SCAN response to a field in VASP, 4 runs (100 atoms): 595 to 1,745 s each on 16 vCPUs (AMD EPYC, Intel Xeon).", "r²SCAN+rVV10 force constants in VASP, 4 runs (100 atoms): 400 to 437 s each on 16 vCPUs (AMD EPYC, Intel Xeon).", "r²SCAN+rVV10 elastic constants in VASP, 6 runs (100 atoms): 539 to 1,568 s each on 16 vCPUs (AMD EPYC, Intel Xeon).", "HSE06 levels in VASP, 4 runs (100 atoms): 137 to 217 s each on 16 vCPUs (AMD EPYC).", "r²SCAN optical spectrum in VASP, 4 runs (100 atoms): 517 to 775 s each on 16 vCPUs (AMD EPYC)."]}